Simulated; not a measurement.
{"formula": "C", "crystal": "diamond", "space_group": "Fd-3m", "property": "how much a point defect lowers the lattice thermal conductivity", "of": {"defect": "Ce on C's site", "site": "8a (0.125, 0.125, 0.125)", "charge": 0, "unpaired_electrons": 0, "guest's_distance_from_that_site_in_r²SCAN_Å": 0.0, "masses_amu": {"Ce": 140.1, "C": 12.0}, "1e20_per_cm3_as_percent_of_the_atoms": 0.056}, "series": ["Defects on C's site in diamond, at a charge of 0, as scatterers of heat", "Ce on C's site in diamond, at each charge, as a scatterer of heat", "Ce on C's site in different crystals, at a charge of 0, as a scatterer of heat"], "method": {"programs": "VASP 6.6.1 for the forces, phono3py 4.13 for three-phonon scattering and the Boltzmann equation, FourPhonon 1.3 for four-phonon scattering, and our own scripts for the sum over the three lowest branches, isotope scattering (by Tamura's formula), relaxations, force constants and T-matrix", "steps": ["The defect's spin and starting structure were taken from a separate search of ours in VASP, among several structures. By that search's energies in r²SCAN, set against HSE06's band edges, this is its stable charge for Fermi levels from 1.57 to 4.79 eV above the valence-band top, in a gap of 5.3 eV.", "It was relaxed in r²SCAN in supercells of 64 and 216 sites, and from r²SCAN's structure in HSE06 and in PBEsol in 64, each at that method's own lattice constants. Since one k-point can distort a defect in the small supercell, r²SCAN relaxed it there with 4 symmetric ones, and the force that one alone then leaves was taken out of the other two methods' relaxations. Its distances and stretching constants are given for the large supercell in r²SCAN, and for the small one in the other two.", "In each of those, force constants were calculated for the guest and its first neighbours, and for any far-moved or spin-bearing atoms and their neighbours, by moves of ±0.02 Å, with symmetry used for equivalent atoms. HSE06 and PBEsol take the change from the small supercell to the large one from r²SCAN. Further out, to about 7 Å, the change in the force constants comes from the defect's strain and the pure crystal's third-order constants.", "Each phonon's rate of scattering is the T-matrix's, which holds to all orders for one defect in an endless crystal (after Mingo and others, 2010). It's averaged over the defect's orientations, multiplied by the concentration, and added to the phonon's other rates. A rate that is given for a frequency is a weighted mean over the phonons within about 12% of it, each scaled to it as the fourth power (or within about 20% and as the square, for the pure crystal's). So near a sharp resonance it can be far from the rate at that very frequency. Mass and bonds interfere, so their separate parts don't add up to the whole. A resonance here is a frequency at which one scattering channel's phase shift rises through an odd multiple of π/2, where that channel scatters as strongly as it can. It may be sharp or very broad, and is counted only if the shift goes on by at least 0.1π before it falls back. The shifts are found with the crystal's spectrum smoothed over about 0.2% of its highest frequency, so a resonance that needs a sharper feature of that spectrum, such as a flat band's edge, isn't counted. In 200 tests on coarser grids of frequencies and wavevectors, 96% gave the same result within 3%. In the others the lowest resonance moved by up to 60%, or was found on only one grid.", "The pure crystal was relaxed in each method, at 0 K and with no thermal expansion. HSE06's was relaxed in r²SCAN with the hybrid's change in the forces and stress added, as found in a supercell of 64 atoms.", "Its harmonic force constants come from moving each atom by ±0.02 Å, in r²SCAN in a supercell of 216 atoms. HSE06's and PBEsol's are those, plus the method's own difference from r²SCAN in 64 atoms. Each supercell has one k-point, away from Γ, and a cutoff of 420 eV.", "Its third- and fourth-order constants were fitted to the forces in small, randomly shaken supercells, in r²SCAN and in PBEsol. HSE06 has no fit of its own. It takes r²SCAN's, with the third order multiplied by 1.06, the ratio of the two methods' cubic forces in one shaken supercell.", "The conductivity is the lattice's alone, with three-phonon, four-phonon and natural isotope scattering, and is a mean over directions unless one is named. Relaxation times were summed over a mesh of 29,791 wavevectors, except in the three lowest branches, which our own script summed over 6,000 distinct ones that crowd towards Γ. There the three- and four-phonon rates are interpolated, with the three-phonon ones near Γ calculated on meshes two and four times as fine. For longer waves than were calculated, both are taken to fall as the square of the frequency. What the full solution of the Boltzmann equation adds to the relaxation times' result was taken from a mesh of 9,261 wavevectors, and the tunnelling between branches was added."], "known_error": "This method missed our pass mark against measurements at 300 K. For 11 impurities that give few free carriers, r²SCAN's added thermal resistivity is typically off by a factor of 1.6, either way, where the mark was 1.5. The worst three are off by 2.5 to 3, and the conductivity itself typically by 22%. Of 21 pairs of their samples that differ clearly, 15 are in the right order. A twelfth impurity gave no result. The change in the force constants is cut off beyond the nearest atoms, in every method alike. Against r²SCAN's own forces for a frozen sound wave, on ten dopants, that put the bonds' part of the scattering off by about 10% in the middle of the acoustic band, and by a typical factor of 1.5 (2.7 at worst) at the lowest frequencies tested, either way. Against published calculations of 12 defects, r²SCAN's added resistivity is within 40% for nine. For three shallow dopants it's about two to four times smaller than theirs, which we haven't explained."}, "results": {"r²SCAN": {"mean_conductivity_at_300_K_W_per_m_K": {"pure": 2250, "1e17 per cm³": 2220, "1e18 per cm³": 2070, "1e19 per cm³": 1350, "1e20 per cm³": 385, "1e21 per cm³": 81.0}, "defects_per_cm3_that_lower_it_by": {"a tenth": 1.3e+18, "half": 1.6e+19}, "with_1e20_defects_per_cm3": {"fall_at_300_K_percent": 83, "added_thermal_resistivity_at_300_K_m_K_per_kW": 2.2, "conductivity_at_300_K_with_part_of_the_scattering_W_per_m_K": {"the change of mass alone": 502, "the change of the bonds alone": 455}, "other_conductivities_W_per_m_K": {"at 200 K": {"pure": 4770, "with_defects": 444}, "at 400 K": {"pure": 1540, "with_defects": 376}, "at 600 K": {"pure": 964, "with_defects": 348}, "with boundaries that limit free paths to 20 nm, at 300 K": {"pure": 77.9, "with_defects": 59.0}, "with boundaries that limit free paths to 100 nm, at 300 K": {"pure": 314, "with_defects": 150}, "with boundaries that limit free paths to 1000 nm, at 300 K": {"pure": 1220, "with_defects": 265}}, "below_which_half_of_the_heat_is_carried_by_relaxation_times_at_300_K": {"frequency_THz": {"pure": 14}, "free_path_nm": {"pure": 500}}, "mean_scattering_rates_of_phonons_at_300_K_per_ns": {"4 THz": {"by_the_defects": 1800, "by_their_mass_alone": 10, "by_their_bonds_alone": 3.2, "in_the_pure_crystal": 4.3}, "6 THz": {"by_the_defects": 41, "by_their_mass_alone": 310, "by_their_bonds_alone": 26, "in_the_pure_crystal": 8.7}, "8 THz": {"by_the_defects": 39, "by_their_mass_alone": 590, "by_their_bonds_alone": 210, "in_the_pure_crystal": 13}, "12 THz": {"by_the_defects": 76, "by_their_mass_alone": 90, "by_their_bonds_alone": 250, "in_the_pure_crystal": 19}, "16 THz": {"by_the_defects": 150, "by_their_mass_alone": 57, "by_their_bonds_alone": 170, "in_the_pure_crystal": 21}, "24 THz": {"by_the_defects": 150, "by_their_mass_alone": 76, "by_their_bonds_alone": 140, "in_the_pure_crystal": 40}}}, "lowest_resonance": {"frequency_THz": 3.9}, "the_guest's_neighbours": [{"to": "4 C", "distance_Å": 2.0, "stretching_constant_eV_per_Å2": 23.7}], "C's_neighbours_in_the_pure_crystal": [{"to": "4 C", "distance_Å": 1.54, "stretching_constant_eV_per_Å2": 13.8}], "principal_stiffnesses_against_moving_that_atom_alone_eV_per_Å2": {"Ce": [33.7, 33.7, 33.7], "C in the pure crystal": [46.2, 46.2, 46.2]}}, "HSE06": {"mean_conductivity_at_300_K_W_per_m_K": {"pure": 2510, "1e17 per cm³": 2470, "1e18 per cm³": 2290, "1e19 per cm³": 1470, "1e20 per cm³": 416, "1e21 per cm³": 87.7}, "defects_per_cm3_that_lower_it_by": {"a tenth": 1.1e+18, "half": 1.5e+19}, "with_1e20_defects_per_cm3": {"fall_at_300_K_percent": 83, "added_thermal_resistivity_at_300_K_m_K_per_kW": 2.0, "conductivity_at_300_K_with_part_of_the_scattering_W_per_m_K": {"the change of mass alone": 531, "the change of the bonds alone": 519}, "other_conductivities_W_per_m_K": {"at 200 K": {"pure": 5440, "with_defects": 482}, "at 400 K": {"pure": 1700, "with_defects": 408}, "at 600 K": {"pure": 1060, "with_defects": 381}, "with boundaries that limit free paths to 20 nm, at 300 K": {"pure": 79.3, "with_defects": 60.7}, "with boundaries that limit free paths to 100 nm, at 300 K": {"pure": 323, "with_defects": 156}, "with boundaries that limit free paths to 1000 nm, at 300 K": {"pure": 1300, "with_defects": 279}}, "below_which_half_of_the_heat_is_carried_by_relaxation_times_at_300_K": {"frequency_THz": {"pure": 14}, "free_path_nm": {"pure": 580}}, "mean_scattering_rates_of_phonons_at_300_K_per_ns": {"4 THz": {"by_the_defects": 1700, "by_their_mass_alone": 9.5, "by_their_bonds_alone": 2.5, "in_the_pure_crystal": 3.3}, "6 THz": {"by_the_defects": 46, "by_their_mass_alone": 260, "by_their_bonds_alone": 19, "in_the_pure_crystal": 6.9}, "8 THz": {"by_the_defects": 39, "by_their_mass_alone": 680, "by_their_bonds_alone": 140, "in_the_pure_crystal": 11}, "12 THz": {"by_the_defects": 73, "by_their_mass_alone": 95, "by_their_bonds_alone": 300, "in_the_pure_crystal": 17}, "16 THz": {"by_the_defects": 150, "by_their_mass_alone": 59, "by_their_bonds_alone": 170, "in_the_pure_crystal": 19}, "24 THz": {"by_the_defects": 150, "by_their_mass_alone": 75, "by_their_bonds_alone": 140, "in_the_pure_crystal": 38}}}, "lowest_resonance": {"frequency_THz": 4.0}, "the_guest's_neighbours": [{"to": "4 C", "distance_Å": 1.98, "stretching_constant_eV_per_Å2": 25.0}], "C's_neighbours_in_the_pure_crystal": [{"to": "4 C", "distance_Å": 1.53, "stretching_constant_eV_per_Å2": 15.6}], "principal_stiffnesses_against_moving_that_atom_alone_eV_per_Å2": {"Ce": [35.0, 35.0, 35.0], "C in the pure crystal": [48.9, 48.9, 48.9]}}, "PBEsol": {"mean_conductivity_at_300_K_W_per_m_K": {"pure": 2220, "1e17 per cm³": 2200, "1e18 per cm³": 2050, "1e19 per cm³": 1360, "1e20 per cm³": 391, "1e21 per cm³": 79.5}, "defects_per_cm3_that_lower_it_by": {"a tenth": 1.4e+18, "half": 1.7e+19}, "with_1e20_defects_per_cm3": {"fall_at_300_K_percent": 82, "added_thermal_resistivity_at_300_K_m_K_per_kW": 2.1, "conductivity_at_300_K_with_part_of_the_scattering_W_per_m_K": {"the change of mass alone": 501, "the change of the bonds alone": 445}, "other_conductivities_W_per_m_K": {"at 200 K": {"pure": 4770, "with_defects": 443}, "at 400 K": {"pure": 1510, "with_defects": 382}, "at 600 K": {"pure": 934, "with_defects": 352}, "with boundaries that limit free paths to 20 nm, at 300 K": {"pure": 79.5, "with_defects": 60.6}, "with boundaries that limit free paths to 100 nm, at 300 K": {"pure": 319, "with_defects": 154}, "with boundaries that limit free paths to 1000 nm, at 300 K": {"pure": 1210, "with_defects": 274}}, "below_which_half_of_the_heat_is_carried_by_relaxation_times_at_300_K": {"frequency_THz": {"pure": 14}, "free_path_nm": {"pure": 490}}, "mean_scattering_rates_of_phonons_at_300_K_per_ns": {"4 THz": {"by_the_defects": 310, "by_their_mass_alone": 11, "by_their_bonds_alone": 4.8, "in_the_pure_crystal": 4.1}, "6 THz": {"by_the_defects": 30, "by_their_mass_alone": 390, "by_their_bonds_alone": 49, "in_the_pure_crystal": 8.2}, "8 THz": {"by_the_defects": 35, "by_their_mass_alone": 490, "by_their_bonds_alone": 560, "in_the_pure_crystal": 13}, "12 THz": {"by_the_defects": 78, "by_their_mass_alone": 85, "by_their_bonds_alone": 160, "in_the_pure_crystal": 19}, "16 THz": {"by_the_defects": 160, "by_their_mass_alone": 57, "by_their_bonds_alone": 160, "in_the_pure_crystal": 22}, "24 THz": {"by_the_defects": 150, "by_their_mass_alone": 80, "by_their_bonds_alone": 130, "in_the_pure_crystal": 42}}}, "lowest_resonance": {"frequency_THz": 3.5}, "the_guest's_neighbours": [{"to": "4 C", "distance_Å": 1.99, "stretching_constant_eV_per_Å2": 23.9}], "C's_neighbours_in_the_pure_crystal": [{"to": "4 C", "distance_Å": 1.54, "stretching_constant_eV_per_Å2": 14.2}], "principal_stiffnesses_against_moving_that_atom_alone_eV_per_Å2": {"Ce": [31.8, 31.8, 31.8], "C in the pure crystal": [45.1, 45.1, 45.1]}}}, "agreement": "At 300 K, 1e20 of these defects per cm³ lower the mean conductivity by 83% in r²SCAN, 83% in HSE06 and 82% in PBEsol. So the methods agree closely on the added resistivity, whose largest value is 1.07 times the smallest. Beside that of the C that it replaces, the guest's mean stiffness is 27% lower in r²SCAN, 28% lower in HSE06 and 29% lower in PBEsol. In every method the changes of mass and of the bonds scatter about equally. The lowest resonance is at 3.9 THz in r²SCAN, 4.0 THz in HSE06 and 3.5 THz in PBEsol.", "structure": {"host": {"cell_in_Å": {"r²SCAN": {"a": 3.561}, "HSE06": {"a": 3.543}, "PBEsol": {"a": 3.555}}, "sites_in_r²SCAN": [["C", "8a", 0.125, 0.125, 0.125]], "origin_choice": 2, "starting_structure": "a measured one from the Crystallography Open Database"}, "the_guest's_place_in_r²SCAN_as_fractions_of_the_cell": [0.125, 0.125, 0.125], "nearby_atoms_in_r²SCAN_in_Å_from_the_guest_with_x_along_a_and_y_in_the_plane_of_a_and_b": [["Ce", 0.0, 0.0, 0.0], ["C", 1.16, -1.16, 1.16], ["C", 1.16, 1.16, -1.16], ["C", -1.16, 1.16, 1.16], ["C", -1.16, -1.16, -1.16], ["C", -0.04, 1.84, 1.84], ["C", -0.04, -1.84, -1.84], ["C", -1.84, -1.84, -0.04], ["C", -1.84, 0.04, 1.84], ["C", 1.84, 1.84, -0.04], ["C", 1.84, 0.04, -1.84], ["C", 0.04, 1.84, -1.84], ["C", -1.84, -0.04, -1.84], ["C", -1.84, 1.84, 0.04], ["C", 0.04, -1.84, 1.84], ["C", 1.84, -1.84, 0.04], ["C", 1.84, -0.04, 1.84]]}, "notes": {"on all the methods": ["These values are for this defect alone, spread at random, with no clusters or precipitates. The higher concentrations may be far more than the crystal can dissolve.", "Spin–orbit coupling is left out.", "In r²SCAN, the added resistivity at 1e20 per cm³ changes by 0.99% without the finest mesh of wavevectors, by relaxation times.", "In the small supercell, one k-point leaves a force of up to 0.43 eV/Å in r²SCAN on the structure that was relaxed with several. So the defect feels its periodic images strongly there, and the other methods' differences from r²SCAN are less sure.", "The pure crystal's own force constants and scattering rates were calculated once beforehand, in 65 core-hours, which the runs below leave out."], "on r²SCAN": ["Left free, it lost some of the symmetry of r²SCAN's structure in the small supercell, but gained under 1 meV by that. The single k-point lacks that symmetry too and is the likely cause, so it was relaxed again with the symmetry held, and that is the structure used."]}, "run_times": ["r²SCAN relaxation in VASP (64 atoms): 349 s on 32 vCPUs (AMD EPYC).", "r²SCAN relaxation in VASP, 3 runs (64 to 216 atoms): 43 to 979 s each on 16 vCPUs (AMD EPYC, Intel Xeon).", "r²SCAN force constants in VASP, 3 runs (64 to 216 atoms): 648 to 1,652 s each on 16 vCPUs (AMD EPYC, Intel Xeon).", "the change in the force constants, and the supercell's stability, 4 runs: 1 to 2 s each on 4 vCPUs (AMD EPYC).", "the T-matrix, and the Boltzmann equation in phono3py, 3 runs: 317 to 421 s each on 16 vCPUs (AMD EPYC, Intel Xeon).", "the scattering's phase shifts, for any resonances, 3 runs: 96 to 106 s each on 16 vCPUs (AMD EPYC, Intel Xeon).", "HSE06 relaxation in VASP (64 atoms): 239 s on 16 vCPUs (AMD EPYC).", "HSE06 force constants in VASP (64 atoms): 1,527 s on 16 vCPUs (Intel Xeon).", "PBEsol relaxation in VASP (64 atoms): 47 s on 16 vCPUs (Intel Xeon).", "PBEsol force constants in VASP (64 atoms): 295 s on 16 vCPUs (AMD EPYC)."]}